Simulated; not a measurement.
{"formula": "SrCaCrNbO6", "space_group": "Pc", "property": "band gap and magnetic moments under pressure", "method": {"name": "r²SCAN+U (U = 1 eV on Cr), from cells of slightly less and more volume with the shape and atoms relaxed, at 0 K", "program": "dft", "known_error": "In our tests of r²SCAN on nine mostly stiff crystals without moments, the gap's dE/d ln V was on average 1.0 eV from the measured one and its dE/dP 7 meV per GPa, though a soft crystal's error per GPa can be many times that, and those tests say nothing of a magnet's slopes."}, "notes": ["The remaining notes are on the crystal's structure and ground state.", "In our tests on oxides, the gap in r²SCAN with a U missed measured ones by 0.5 eV on average, and was about as often too wide as too narrow.", "r²SCAN+U can choose the wrong magnetic order, or give one to a crystal that really has none."], "caution": "Some of these results are doubtful; see the notes after them.", "values": {"gap_slope_with_pressure_meV_per_GPa": -4.5, "gap_slope_with_log_volume_eV": 0.8, "least_direct_gap_slope_with_log_volume_eV": 0.77, "log_moment_slope_with_log_volume": 0.21, "hydrostatic_bulk_modulus_GPa": 179}, "structure": {"cell": {"a": 5.507, "b": 5.541, "c": 9.541, "beta": 125.2}, "sites": [["Sr", "2a", 0, 0.2304, 0], ["Ca", "2a", 0.4867, 0.2882, 0.4982], ["Cr", "2a", 0.2462, 0.2488, 0.7494], ["Nb", "2a", 0.7468, 0.2478, 0.2501], ["O", "2a", 0.0707, 0.0372, 0.2872], ["O", "2a", 0.4427, 0.4747, 0.2212], ["O", "2a", 0.4969, 0.0365, 0.7115], ["O", "2a", 0.55, 0.2669, -0.0001], ["O", "2a", 0.9211, 0.2405, 0.4994], ["O", "2a", 1.0024, 0.4755, 0.7801]], "relaxed_in": "r²SCAN+U (U = 1 eV on Cr)", "starting_structure": "a calculated one from the Materials Project"}, "ground_state": {"method": "r²SCAN+U", "program": "dft", "energy_above_hull_meV_per_atom": 13, "band_gap_eV": 2.71, "magnetic_order": "antiferromagnetic"}, "notes_on_the_results": {"notes": ["With 2% less and more volume (steps of 0.02 in ln V), and the shape and atoms relaxed, in the same magnetic order, the pressure changes by +3.73 and −3.42 GPa, which is a bulk modulus of 179 GPa. Each 1% of volume changes a by 0.32%, b by 0.35% and c by 0.33%, and the angles too.", "The r²SCAN+U gap changes by −19 meV when squeezed and by +13 meV when stretched, so dE/d ln V is 0.80 eV and dE/dP is −4.5 meV per GPa.", "The least direct gap changes by −18 meV when squeezed and by +13 meV when stretched, so its dE/d ln V is 0.77 eV and its dE/dP is −4.3 meV per GPa.", "The integral of the spin density's size, which is 0.31 μB per atom, changes by −0.42% when squeezed and by +0.43% when stretched, so d ln m/d ln V is 0.21.", "A slope of under 1 eV in the volume is within the method's error, so even its sign is unsure."]}, "run_times": {"this_property": ["r²SCAN+U relaxation in a fixed cell, 9 runs (40 atoms, 75 k-points, spin-polarised): from 2.7 min (4 steps) to 3.8 min (5 steps) on 16 vCPUs (AMD EPYC), summing to 30 min.", "r²SCAN+U single point with band energies, 3 runs (40 atoms, 75 k-points, spin-polarised): from 1.9 min (bands at 38 k-points) to 2.4 min (bands at 53 k-points) on 16 vCPUs (AMD EPYC), summing to 6.2 min.", "Together these used 9.6 vCPU-hours."]}}